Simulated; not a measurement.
{"formula": "Rb2ZnGe", "space_group": "Cmcm", "property": "spin–orbit splittings at the band edges", "method": {"name": "r²SCAN with spin–orbit coupling", "program": "dft", "known_error": "In our tests on 11 semiconductors with no atom heavier than tellurium, r²SCAN's split-off energies were typically 5% under the measured ones (in Carrier and Wei, arXiv:cond-mat/0403409), while its gaps are usually too narrow, and its spin splittings have had only one test against measurement (Sakano et al., arXiv:1205.3005)."}, "notes": ["The bands, and so the gap, were made self-consistent with spin–orbit coupling, with no atom moved.", "The crystal has an inversion, which with time reversal keeps every level twofold, so no band's spins are split.", "Coordinates of k are in the reciprocal axes of the conventional cell."], "structure": {"cell": {"a": 10.972, "b": 7.903, "c": 6.402}, "sites": [["Rb", "8g", 0.1667, 0.3519, 0.25], ["Zn", "4a", 0, 0, 0], ["Ge", "4c", 0, 0.7736, 0.25]], "relaxed_in": "r²SCAN", "starting_structure": "a calculated one from the Alexandria database"}, "values": {"r²SCAN_gap_without_the_coupling_eV": 0.7, "r²SCAN_gap_with_the_coupling_eV": 0.7, "valence_top_at": "zone-boundary point k = (1, 0, 0)", "conduction_bottom_at": "near k = (0, 0.06, 0)", "valence_spin_splitting_meV": 0, "valence_spin_splitting_coefficient_α_eV_Å": 0, "conduction_spin_splitting_meV": 0, "conduction_spin_splitting_coefficient_α_eV_Å": 0}, "ground_state": {"method": "r²SCAN", "program": "dft", "energy_above_hull_meV_per_atom": 0, "magnetic_order": "none"}, "notes_on_the_results": {"notes": ["Without the coupling, neither edge is a threefold level that lies clear of the other bands, so no split-off energy is given.", "The remaining notes are on the crystal's structure and ground state.", "At its size, the gap in r²SCAN is typically 20 to 40% too narrow, by our tests, and can be under half the real one."]}, "run_times": {"this_property": ["r²SCAN+SOC single point with band energies (8 atoms, 72 k-points, with a search for the band edges over many further k-points): 8 s on 16 vCPUs (AMD EPYC)."]}}